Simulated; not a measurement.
{"formula": "Ca3ZnAl3Ge2", "space_group": "P-62m", "property": "relaxed structure and formation energy", "method": {"name": "r²SCAN", "program": "dft", "known_error": "On alloys and other crystals with few anions or none in our tests, it missed measured formation enthalpies by 0.05 eV per atom and volumes by 1.5% on average. Its competing phases and elements may have used any of our builds. Put on one zero, their energies agreed within 0.13 meV per atom in nine of ten, but about one magnetic run in fifty ended in another state."}, "notes": ["A learned potential took the relaxation's first steps, and DFT finished it. No distortion of lower symmetry was looked for, except any that an order of spins or orbitals brings, so the crystal may be unstable against one.", "The hull is built from a list of measured and predicted phases of these elements, in the same method. Most of those were relaxed by a learned potential and then loosely by DFT, which in a few left the potential's cell as it was.", "The states at the Fermi level are averaged over about 0.1 eV.", "The formation energy is relative to fcc Ca, hcp Zn, fcc Al and diamond Ge.", "Our list of phases has no other structure of this formula, so none was compared."], "values": {"formation_energy_eV_per_atom": -0.515, "energy_above_hull_meV_per_atom": 9, "cohesive_energy_eV_per_atom": 3.43, "band_gap_eV": 0.0, "states_at_fermi_level_per_eV_per_atom": 0.3, "unenhanced_sommerfeld_coefficient_mJ_per_K2_per_mol_of_atoms": 0.72, "density_g_per_cm3": 3.65, "volume_Å3_per_atom": 20.8, "magnetic_order": "none", "dimensions_of_bonding": 3, "is_polar": false, "nearest_neighbours_Å": {"Al–Ge": 2.74, "Zn–Al": 2.75, "Ca–Zn": 2.95}, "neighbours": {"Ca": "1 Zn at 2.95 Å, 4 Ge at 3.04 Å, 6 Al (2 at 3.25 and 4 at 3.37 Å) and 4 Ca at 3.65 Å", "Zn": "6 Al at 2.75 Å and 3 Ca at 2.95 Å", "Al": "2 Ge at 2.74 Å, 2 Zn at 2.75 Å, 2 Al at 2.90 Å and 6 Ca (2 at 3.25 and 4 at 3.37 Å)", "Ge": "3 Al at 2.74 Å and 6 Ca at 3.04 Å"}, "lowest_mixture_of_other_formulas": [{"formula": "Ca3Al2Ge2", "space_group": "Immm", "share_of_atoms": 0.346, "formation_energy_eV_per_atom": -0.608, "structure_is_from": "the Materials Project"}, {"formula": "CaZnAl3", "space_group": "I4mm", "share_of_atoms": 0.309, "formation_energy_eV_per_atom": -0.314, "structure_is_from": "OQMD"}, {"formula": "Ca3Al2Ge3", "space_group": "Pnma", "share_of_atoms": 0.198, "formation_energy_eV_per_atom": -0.628, "structure_is_from": "the Materials Project"}, {"formula": "CaZnGe", "space_group": "P6_3/mmc", "share_of_atoms": 0.148, "formation_energy_eV_per_atom": -0.624, "structure_is_from": "the Materials Project"}], "energy_above_that_mixture_meV_per_atom": 9}, "structure": {"cell": {"a": 7.031, "c": 4.371}, "sites": [["Ca", "3f", 0.4191, 0, 0], ["Zn", "1a", 0, 0, 0], ["Al", "3g", 0.7616, 0, 0.5], ["Ge", "2d", "1/3", "2/3", 0.5]], "relaxed_in": "r²SCAN", "before_relaxation": {"source": "a calculated one from the Alexandria database", "space_group": "P-62m", "cell": {"a": 7.071, "c": 4.413}, "sites": [["Ca", "3f", 0.42, 0, 0], ["Zn", "1a", 0, 0, 0], ["Al", "3g", 0.7606, 0, 0.5], ["Ge", "2d", "1/3", "2/3", 0.5]]}}, "notes_on_the_results": {"notes": ["No lower state came from starting with parallel or opposed spins."]}, "run_times": {"relaxation_and_ground_state": ["The learned potential PET-MAD, first guess at the structure, which DFT may not use (9 atoms): 13 s on 4 vCPUs (AMD EPYC).", "r²SCAN single point, 8 runs: from 11 s (9 atoms, 200 k-points, light settings) to 33 s (9 atoms, 200 k-points, spin-polarised, light settings) on 4 vCPUs, summing to 2.6 min.", "r²SCAN single point, 3 runs (18 atoms, 144 k-points, spin-polarised, light settings): 15 to 19 s each on 16 vCPUs (AMD EPYC), summing to 51 s.", "r²SCAN relaxation (9 atoms, 243 k-points, 4 steps): 17 s on 4 vCPUs (AMD EPYC).", "r²SCAN single point with band energies (9 atoms, 324 k-points, bands at 130 k-points): 13 s on 16 vCPUs (AMD EPYC).", "Together these used 30 vCPU-minutes."]}}